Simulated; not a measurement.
{"material": "amorphous SiO₂/largely crystalline HfO₂ with an oxide layer of 50% La and 50% Lu, at 10.9×10¹⁴ cations/cm²", "family": "thinner and thicker dipole layers between amorphous silica and largely crystalline hafnia", "design": {"dopant": "La", "codopant": "Lu", "share": 50, "cations": 12}, "added_cations_1e14_per_cm2": {"La": 5.44, "Lu": 5.44}, "method": "Learned potentials made this structure. NEP89 quenched the two films, and PET-MAD relaxed them, and then, with every mass set to 25 u, melted the middle of the stack at 5000 K, held it at 3200 K for 4.5 ps, cooled it to 1400 K in 9 ps and then to 100 K, and relaxed it. r²SCAN at 500 eV (PAW, Γ point, dipole correction) then relaxed it for up to 12 steps, towards 0.12 eV/Å. Atoms tagged 0 stayed where the potentials put them, and those tagged 2 moved as one body. The undoped stacks' and crystalline oxides' values were calculated beforehand in the DFT code, with the same PAW files. A threshold shift is the vacuum step of a blank, which is the same stack with a layer of HfO₂, less this stack's. The blank's layer has as many cations as this one. What HSE06 adds to the blank is taken from a blank with eight. No cell was tested for whether bonds still join the silica to the hafnia.", "check_against_measurements": "At this dose the method failed its check. With La, Al and Y, mean shifts from the blank were 0.37 V off, where predicting no shift gives 0.29, though the three came out in the measured order. From the stack with no layer, which wasn't the check's zero, they were 0.20 V off. The measured values were interpolated or scaled from other doses, and the other elements and quantities are unchecked at this one. Measured with La alone, in other stacks: −55 mV for each 10¹⁴/cm² (Suarez-Segovia et al., IEEE Electron Device Letters), and −0.35 V from a cap of unknown dose (Sato et al., VLSI Symposium 2008). No measured shift was compared for Lu.", "limits": "There is no silicon channel, gate metal or fixed charge, and the layer was put at the interface by hand. The potentials have no explicit long-range electrostatics. PET-MAD's energies favour large dipoles more than r²SCAN's do, so it probably exaggerates differences between layers. The slab's free faces can set its gap. The melt's height is fixed by an assumed volume for each oxide, which the added thickness mostly repeats.", "note": "This is one small glass. Its step scatters from glass to glass by 0.6 to 1.2 V, depending on the layer, so only the mean of many is a prediction. A state's shares are as the DFT code divides it among the atoms, and another division would give other shares.", "zero_of_the_shifts": "The blank only adds HfO₂ to HfO₂, which should shift nothing, yet its vacuum step lies 0.41 ± 0.05 V from that of the stack with no layer, for an unknown cause. So the zero of these shifts is unsure by about that much, and those from the blank were mostly more negative than the measured ones.", "threshold_shift_of_all_cells_V": {"mean": -0.626, "standard_error": 0.07, "cells": 127, "mean_from_the_stack_with_no_layer": -0.213}, "r2SCAN": {"vacuum_step_hafnia_less_silica_eV": 0.114, "slab_gap_eV": 3.823, "highest_filled_state_shares": {"O": 0.94, "Si": 0.0, "Hf": 0.04, "Lu": 0.02, "La": 0.0}, "lowest_empty_state_shares": {"O": 0.56, "Si": 0.13, "Hf": 0.01, "Lu": 0.04, "La": 0.27}, "threshold_shift_V": -2.365, "largest_force_left_eV_per_angstrom": 0.335, "dopants": {"La": {"effective_coordination_number": 5.12, "oxygen_bond_angstrom": 2.425, "share_of_its_oxygens_on_Si": 0.7, "share_of_its_oxygens_on_Hf": 0.33}, "Lu": {"effective_coordination_number": 5.2, "oxygen_bond_angstrom": 2.209, "share_of_its_oxygens_on_Si": 0.55, "share_of_its_oxygens_on_Hf": 0.45}}, "Si_O_Si_bridges": 35, "oxygens_on_one_Si": 26, "O_O_bonds": 0}, "structure_from_the_learned_potentials": {"cell_angstrom": [10.5, 10.5, 30.0], "elements": "O O O O O Si Si Si Si O Si Si O O O O O O O O Si Si O O Si Si O O O O Si O O Si Si O O Si O O Si Si Si Si O Si O O O O O O Si Si O O O Si O O O O O Si O O O O O Si O O Hf O Hf Hf Hf Hf O O O O O O O O O O O Hf O O O O O O O O O O O O O O Hf Hf Hf O O O O O Hf Hf Hf O O O O O Hf Hf Hf Hf Hf Hf O Hf O Hf Hf O O O O O Hf Hf O O Hf O O O O Lu La La O Lu O O Lu O Lu O O Lu La O O O La O La O O La O O O Lu O O", "tags": "011010011110010011100101011000111100001111111011100001110000000000111001221111211121211221222121121212211212212121211212122122221122111121222112111111111111111111111111111111", "positions_angstrom": [[1.5, 6.109, 8.362], [1.85, 1.955, 12.198], [7.703, 10.346, 14.054], [9.453, 1.032, 5.036], [0.473, 9.924, 11.236], [4.208, 8.184, 6.041], [9.647, 2.476, 5.83], [10.085, 8.592, 11.187], [8.161, 1.305, 13.644], [7.677, 6.588, 17.526], [8.055, 4.795, 9.218], [3.072, 6.487, 8.229], [7.533, 4.379, 7.732], [10.345, 7.701, 9.839], [8.498, 3.562, 5.417], [2.8, 2.696, 7.355], [2.329, 1.674, 9.691], [5.623, 7.317, 11.561], [4.477, 9.771, 11.006], [9.347, 2.106, 7.394], [7.524, 4.675, 6.146], [6.496, 5.42, 17.236], [7.769, 8.031, 7.474], [2.404, 4.08, 10.9], [6.704, 9.218, 7.504], [0.023, 6.618, 8.667], [5.631, 4.784, 11.84], [3.265, 4.152, 5.27], [8.193, 6.123, 5.761], [9.105, 8.671, 5.234], [2.868, 2.54, 11.05], [6.012, 5.556, 15.723], [9.133, 0.706, 9.543], [2.61, 5.617, 15.339], [9.963, 10.041, 5.547], [0.976, 9.902, 5.028], [5.645, 8.907, 6.319], [2.952, 1.328, 8.219], [4.421, 2.235, 11.29], [10.26, 4.225, 12.748], [6.665, 6.065, 11.548], [4.745, 8.531, 12.187], [8.177, 0.193, 10.762], [8.749, 10.089, 18.276], [9.639, 5.275, 9.102], [2.338, 2.895, 5.798], [6.601, 0.64, 10.378], [3.585, 6.578, 9.732], [7.203, 5.936, 9.994], [3.351, 7.867, 7.394], [0.69, 3.065, 5.666], [9.98, 10.101, 7.169], [4.397, 5.188, 5.909], [5.247, 10.38, 9.693], [5.901, 9.142, 8.907], [2.423, 9.454, 17.477], [5.934, 4.643, 5.706], [2.359, 10.478, 5.643], [3.961, 5.355, 7.477], [3.424, 9.337, 5.221], [2.252, 0.192, 7.275], [2.692, 1.472, 5.048], [4.458, 0.77, 8.483], [8.807, 7.499, 6.367], [10.143, 7.243, 7.231], [4.354, 6.725, 5.294], [8.484, 9.154, 11.078], [6.955, 3.89, 17.625], [8.056, 3.504, 10.2], [9.003, 0.622, 7.951], [7.481, 0.161, 7.521], [3.241, 7.916, 12.31], [3.826, 5.076, 24.544], [4.976, 3.325, 24.968], [10.492, 8.544, 20.714], [6.892, 7.182, 19.559], [2.408, 4.969, 20.755], [3.611, 0.262, 16.173], [10.226, 3.335, 24.972], [1.122, 10.357, 21.269], [3.463, 6.634, 20.676], [2.071, 10.225, 14.882], [2.534, 3.333, 24.919], [0.633, 6.571, 21.272], [5.296, 5.076, 23.154], [3.327, 1.384, 17.829], [6.016, 7.198, 21.346], [5.295, 8.578, 23.152], [10.222, 10.334, 24.967], [2.311, 3.224, 18.069], [7.78, 10.332, 24.918], [7.822, 8.582, 22.96], [5.297, 1.58, 23.15], [9.162, 0.242, 21.042], [2.531, 10.33, 24.915], [1.25, 1.752, 19.355], [2.905, 4.198, 16.261], [2.575, 1.585, 22.96], [3.12, 6.892, 16.144], [2.573, 8.584, 22.955], [1.914, 5.145, 18.795], [4.973, 10.328, 24.965], [4.97, 6.826, 24.967], [9.056, 3.005, 20.416], [9.632, 6.075, 16.916], [1.161, 10.335, 23.442], [0.063, 1.69, 20.94], [7.824, 5.081, 22.963], [10.222, 6.831, 24.968], [1.805, 8.444, 19.823], [7.779, 6.835, 24.918], [5.261, 9.108, 13.57], [6.414, 3.329, 23.443], [5.531, 10.31, 18.941], [1.164, 3.335, 23.444], [6.278, 10.323, 21.212], [0.985, 5.649, 15.041], [7.826, 1.584, 22.962], [0.98, 3.557, 21.36], [7.783, 3.332, 24.919], [7.479, 1.402, 20.79], [3.824, 8.578, 24.541], [9.074, 8.581, 24.546], [2.124, 10.405, 19.247], [6.41, 6.828, 23.443], [9.077, 5.081, 24.547], [2.53, 6.833, 24.911], [3.829, 1.578, 24.543], [9.698, 5.001, 18.744], [9.265, 5.21, 20.683], [6.412, 10.33, 23.442], [0.045, 8.584, 23.156], [7.416, 9.293, 18.867], [10.207, 9.55, 18.834], [3.854, 10.238, 20.168], [3.591, 3.613, 19.862], [9.078, 1.584, 24.547], [4.314, 8.334, 21.14], [0.047, 1.587, 23.156], [2.575, 5.078, 22.958], [1.159, 6.832, 23.439], [3.349, 5.204, 13.907], [7.389, 5.275, 20.122], [0.045, 5.082, 23.154], [6.492, 3.085, 21.398], [9.068, 3.114, 17.871], [5.095, 3.703, 14.692], [0.41, 9.038, 16.088], [5.45, 5.82, 18.433], [9.659, 6.132, 13.596], [9.317, 4.361, 15.994], [5.348, 9.998, 16.886], [5.73, 3.825, 19.614], [4.071, 1.766, 15.03], [2.677, 7.155, 18.226], [8.878, 7.325, 20.28], [8.753, 9.798, 16.681], [6.445, 2.755, 11.484], [6.957, 8.716, 15.335], [8.492, 1.294, 11.927], [0.637, 7.239, 17.438], [10.399, 7.733, 12.502], [10.426, 3.117, 10.976], [5.069, 8.272, 19.246], [2.208, 10.126, 12.608], [0.633, 2.77, 17.101], [8.572, 1.155, 18.6], [0.676, 3.186, 14.805], [6.102, 1.677, 19.219], [9.176, 7.349, 15.339], [9.531, 1.733, 14.324], [3.549, 5.815, 11.629], [7.771, 6.163, 12.671], [6.951, 2.436, 13.536]]}, "structure_after_r2SCAN": {"cell_angstrom": [10.5, 10.5, 30.0], "elements": "O O O O O Si Si Si Si O Si Si O O O O O O O O Si Si O O Si Si O O O O Si O O Si Si O O Si O O Si Si Si Si O Si O O O O O O Si Si O O O Si O O O O O Si O O O O O Si O O Hf O Hf Hf Hf Hf O O O O O O O O O O O Hf O O O O O O O O O O O O O O Hf Hf Hf O O O O O Hf Hf Hf O O O O O Hf Hf Hf Hf Hf Hf O Hf O Hf Hf O O O O O Hf Hf O O Hf O O O O Lu La La O Lu O O Lu O Lu O O Lu La O O O La O La O O La O O O Lu O O", "tags": "011010011110010011100101011000111100001111111011100001110000000000111001221111211121211221222121121212211212212121211212122122221122111121222112111111111111111111111111111111", "positions_angstrom": [[1.5, 6.109, 8.362], [1.723, 1.93, 12.08], [7.606, 10.337, 13.706], [9.453, 1.032, 5.036], [0.376, 9.918, 10.944], [4.208, 8.184, 6.041], [9.647, 2.476, 5.83], [9.974, 8.604, 11.153], [8.01, 1.374, 13.596], [7.058, 7.092, 17.147], [7.995, 4.873, 9.192], [3.072, 6.487, 8.229], [7.533, 4.379, 7.732], [10.238, 7.58, 9.896], [8.498, 3.562, 5.417], [2.8, 2.696, 7.355], [2.263, 1.639, 9.645], [5.744, 7.52, 11.614], [4.334, 9.758, 10.852], [9.347, 2.106, 7.394], [7.524, 4.675, 6.146], [5.894, 5.945, 16.736], [7.769, 8.031, 7.474], [2.268, 4.065, 10.77], [6.704, 9.218, 7.504], [0.006, 6.594, 8.665], [5.57, 4.902, 11.642], [3.265, 4.152, 5.27], [8.193, 6.123, 5.761], [9.105, 8.671, 5.234], [2.761, 2.539, 10.982], [5.561, 6.208, 15.202], [9.054, 0.775, 9.54], [2.489, 5.726, 15.029], [9.963, 10.041, 5.547], [0.976, 9.902, 5.028], [5.645, 8.907, 6.319], [2.952, 1.328, 8.219], [4.324, 2.336, 11.219], [10.121, 4.11, 12.518], [6.625, 6.167, 11.392], [4.602, 8.567, 12.05], [8.117, 0.26, 10.787], [8.172, 10.515, 17.914], [9.609, 5.244, 9.039], [2.338, 2.895, 5.798], [6.535, 0.669, 10.391], [3.647, 6.608, 9.695], [7.124, 6.071, 9.818], [3.351, 7.867, 7.394], [0.69, 3.065, 5.666], [9.98, 10.101, 7.169], [4.397, 5.188, 5.909], [5.231, 10.382, 9.66], [5.915, 9.143, 8.905], [1.826, 9.783, 17.03], [5.934, 4.643, 5.706], [2.359, 10.478, 5.643], [3.961, 5.355, 7.477], [3.424, 9.337, 5.221], [2.252, 0.192, 7.275], [2.692, 1.472, 5.048], [4.458, 0.77, 8.483], [8.807, 7.499, 6.367], [10.143, 7.243, 7.231], [4.354, 6.725, 5.294], [8.397, 9.201, 11.032], [6.318, 4.352, 16.908], [7.93, 3.589, 10.161], [9.003, 0.622, 7.951], [7.481, 0.161, 7.521], [3.172, 7.814, 12.131], [3.043, 5.443, 24.04], [4.193, 3.692, 24.465], [9.902, 8.844, 20.224], [6.256, 7.634, 19.16], [1.74, 5.316, 20.292], [3.092, 0.51, 15.842], [9.443, 3.702, 24.469], [0.399, 10.72, 20.775], [2.84, 6.924, 20.111], [1.523, 10.632, 14.49], [1.751, 3.7, 24.416], [0.01, 6.892, 20.77], [4.513, 5.443, 22.651], [2.891, 1.596, 17.548], [5.289, 7.566, 20.868], [4.512, 8.945, 22.648], [9.439, 10.701, 24.464], [1.873, 3.554, 17.703], [6.997, 10.699, 24.414], [7.039, 8.949, 22.457], [4.514, 1.946, 22.646], [8.438, 0.657, 20.512], [1.748, 10.697, 24.411], [0.637, 2.129, 18.849], [2.86, 4.469, 16.118], [1.792, 1.952, 22.456], [2.716, 7.135, 15.731], [1.79, 8.95, 22.452], [1.288, 5.434, 18.312], [4.19, 10.696, 24.461], [4.188, 7.194, 24.464], [8.319, 3.391, 20.264], [9.024, 6.532, 16.747], [0.378, 10.702, 22.938], [-0.626, 2.053, 20.402], [7.041, 5.448, 22.459], [9.439, 7.198, 24.465], [1.287, 8.787, 19.429], [6.996, 7.202, 24.414], [4.801, 9.383, 13.403], [5.632, 3.696, 22.939], [4.838, 10.768, 18.589], [0.381, 3.702, 22.94], [5.549, 10.765, 20.709], [0.975, 5.497, 14.509], [7.043, 1.951, 22.458], [0.28, 3.925, 20.848], [7.0, 3.699, 24.416], [6.794, 1.844, 20.361], [3.041, 8.945, 24.037], [8.291, 8.948, 24.042], [1.47, 10.757, 18.794], [5.627, 7.195, 22.94], [8.294, 5.448, 24.043], [1.747, 7.2, 24.407], [3.046, 1.945, 24.04], [9.03, 5.102, 18.273], [8.581, 5.452, 20.23], [5.629, 10.697, 22.939], [-0.738, 8.95, 22.652], [6.808, 9.806, 18.533], [9.646, 9.925, 18.425], [3.154, 10.611, 19.806], [3.012, 3.97, 19.454], [8.295, 1.951, 24.043], [3.531, 8.686, 20.636], [-0.736, 1.954, 22.653], [1.792, 5.445, 22.454], [0.376, 7.199, 22.936], [3.382, 5.206, 13.723], [6.738, 5.675, 19.612], [-0.738, 5.45, 22.65], [5.693, 3.498, 20.9], [8.731, 3.396, 16.904], [4.985, 3.794, 14.751], [-0.253, 9.428, 15.582], [4.828, 6.256, 17.931], [9.542, 6.073, 13.587], [8.912, 5.023, 15.468], [4.84, 10.328, 16.482], [5.133, 4.233, 19.06], [3.43, 2.121, 14.752], [2.167, 7.472, 17.778], [8.291, 7.668, 19.726], [8.142, 10.055, 16.36], [6.342, 2.846, 11.438], [6.478, 8.858, 15.083], [8.472, 1.415, 11.9], [0.121, 7.596, 17.021], [10.353, 7.938, 12.569], [10.298, 3.134, 10.695], [4.412, 8.702, 18.783], [2.036, 9.983, 12.388], [0.336, 3.141, 16.494], [8.201, 1.628, 18.02], [0.916, 3.018, 14.242], [5.599, 2.109, 18.662], [8.779, 7.656, 15.012], [9.207, 1.891, 14.531], [3.464, 5.716, 11.559], [7.841, 6.081, 12.371], [6.75, 2.455, 13.494]]}, "run_times": ["melt and quench of 2 cells with the learned potential PET-MAD, 64 runs (174 atoms): 2,757 to 5,370 s each on 4 vCPUs (AMD EPYC, Intel Xeon).", "r²SCAN relaxation, 128 runs (174 atoms): 119 to 1,285 s each on 16 vCPUs (AMD EPYC, Intel Xeon).", "HSE06 single point, 3 runs (174 atoms): 583 to 1,109 s each on 16 vCPUs (AMD EPYC, Intel Xeon)."]}